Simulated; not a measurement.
{"formula": "Cs2PdSb2", "space_group": "Cmcm", "property": "surface energy and band edges", "of": {"face": "(0 1 0)", "termination": "Cs, with CsSb2 at 1.46 Å beneath it as cut"}, "method": {"name": "r²SCAN+rVV10 on a slab, with HSE06 for the band edges that are marked so", "program": "dft", "known_error": "In our tests on ten faces, ionisation energies were on average 0.4 eV off in HSE06 and 0.8 in r²SCAN, and up to 1.1 and 1.7 too low (MgO), and seven faces' affinities 0.3 and 0.4 eV off on average, and up to 0.9 and 1.2; the surface energy is untested."}, "notes": ["The slab is bare and stoichiometric. A learned potential (PET-OMat) chose its cut and starting positions, from which r²SCAN+rVV10 relaxed it, with its middle held. A reconstruction may have been missed.", "The values leave out spin–orbit coupling.", "The remaining notes are on the crystal's structure and ground state.", "Without spin–orbit coupling, a narrow gap in r²SCAN+rVV10 of a compound of Sb, Te, Hg or Tl can be too wide as well as too narrow."], "values": {"surface_energy_J_per_m2": 0.25, "ionisation_energy_eV": 2.5, "electron_affinity_eV": 1.56, "ionisation_energy_hse06_eV": 2.64, "electron_affinity_hse06_eV": 1.39, "gap_at_face_eV": 0.94, "tensile_surface_stress_averaged_over_directions_N_per_m": 0.3, "outer_atoms_move_out_from_slab_middle_A": {"Cs": 0.01}}, "structure": {"cell": {"a": 7.532, "b": 15.06, "c": 6.772}, "sites": [["Cs", "4c", 0, 0.1988, 0.25], ["Cs", "4c", 0, 0.6036, 0.25], ["Pd", "4a", 0, 0, 0], ["Sb", "8g", 0.1851, 0.8992, 0.25]], "relaxed_in": "r²SCAN+rVV10", "starting_structure": "a calculated one from the Materials Project", "slab": {"atoms": 30, "thickness_A": 22.6, "surface_cell": {"a": 6.77, "b": 7.53, "gamma": 90.0}}}, "ground_state": {"method": "r²SCAN+rVV10", "program": "dft", "energy_above_hull_meV_per_atom": 0, "magnetic_order": "none"}, "notes_on_the_results": {"notes": ["The cut breaks 7.8 Cs–Sb (3.84 Å) bonds per nm², besides 7.8 Cs–Cs (4.51 Å) and 7.8 Cs–Sb (4.66 Å) contacts, for the two new faces together."]}, "run_times": {"this_property": ["The learned potential PET-OMat, first guess at the structure, which DFT may not use (10 atoms): 8 s on 4 vCPUs (Intel Xeon).", "The learned potential PET-OMat, screening and relaxations of candidate slabs, 3 runs (at most 128 atoms): from 39 s (1 face) to 6.0 min (13 faces) on 16 vCPUs (AMD EPYC), summing to 8.6 min.", "r²SCAN+rVV10 relaxation in a fixed cell, 6 runs (cell with vacuum): from 16 s (30 atoms, 9 k-points, 2 steps) to 3.5 min (90 atoms, 3 k-points, 6 steps) on 16 vCPUs (AMD EPYC), summing to 6.2 min.", "r²SCAN+rVV10 single point, 7 runs: from 14 s (10 atoms, 36 k-points) to 36 s (20 atoms, 9 k-points, cell with vacuum) on 4 vCPUs (AMD EPYC), summing to 2.7 min.", "r²SCAN+rVV10 single point, 4 runs (cell with vacuum): from 14 s (30 atoms, 9 k-points) to 70 s (90 atoms, 3 k-points) on 16 vCPUs (AMD EPYC), summing to 2.5 min.", "r²SCAN+rVV10 single point with band energies, 3 runs (cell with vacuum): from 35 s (30 atoms, 9 k-points, bands at 16 k-points) to 3.3 min (90 atoms, 3 k-points, bands at 10 k-points) on 16 vCPUs (AMD EPYC), summing to 4.8 min.", "r²SCAN+rVV10 single point with band energies, 2 runs (10 atoms, bands at 1 k-point): 10 s (3×3×3 k-mesh) and 13 s (48 k-points) on 4 vCPUs (AMD EPYC).", "HSE06 single point with band energies (10 atoms, 48 k-points, bands at 2 k-points): 33 s on 16 vCPUs (AMD EPYC).", "HSE06 single point, 2 runs (20 atoms, 4 k-points, cell with vacuum): 30 to 32 s each on 16 vCPUs (AMD EPYC).", "Together these used 6.5 vCPU-hours.", "These runs were for 3 cuts of its faces together."]}}